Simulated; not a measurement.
{"material": "Cu(111) on WO₃(010) (monoclinic tungsten trioxide structure)", "family": "metal films on oxides and halides", "design": {"metal": "Cu(111)", "substrate": "WO3(010)"}, "interface": "Cu(111) on WO₃(010) (monoclinic tungsten trioxide structure)", "metal_structure": "fcc", "model": "A clean film on a clean face, at 0 K. It is strained to a common cell with at least six of its atoms to a layer, and never to a smaller one or a multiple of that, even where the two lattices match, so it usually meets the face at many different sites. The work of adhesion is the work to part them, or twice the metal's surface energy if that is less. The contact angle follows from it by the Young–Dupré equation.", "method": "r²SCAN+rVV10 with PAW at 450 eV, in the DFT code. The learned potential PET-MAD searched for the face's reconstruction and the film's placing, and DFT relaxed the lowest that it found, with the ceramic's lower half held and the film's outer layers rigid. There is no dipole correction. Each material's crystal and surface energy, and an insulator's band edges, were calculated once beforehand, and aren't among this design's timed runs.", "check_against_measurements": {"summary": "The work of adhesion was compared with published wetting, mostly read at second hand (Harding 1970, Ogino 1973, Li 1992, Gladkikh 2015, and others). Nearly all is of liquid drops, whose works were divided by 0.78, the median ratio of the liquids' measured tensions to the calculated surface energies. On 46 pairs, changes were 0.73 J/m² off, against 0.84 for predicting none, but changes of substrate alone were no better than predicting none, and Fe, Co and Ni on silica came out about 1 J/m² too low. So the least change is supported only for a change of metal. A single contact angle, fitted to all pairs, does better, at 0.60. Pairs that reacted in the laboratory were left out, though some are allowed here, such as Ti on MgO. The angle was not scored, and the height and the barrier are unchecked. Three pairs that were found later, on Y₂O₃ and BaTiO₃, were missed by 0.4 to 0.6 J/m², and leave those figures nearly as they are. Only 16 of the listed crystals were compared, so the rest are unchecked, as are films of Sb, Bi and compounds.", "properties": {"work of adhesion": {"bar": "missed, with an error in a change of 0.73 J/m² where at most 0.45 was allowed, and 73% of signs right where 80% were needed", "least_change_taken_as_resolved": "0.8 J/m²"}}, "failed": {"a work of adhesion's change between two substrates": "an error in a change of 0.68 J/m², against a bar of 0.45 and 0.60 for predicting no change"}}, "warnings": ["A barrier below about 1 eV may be no barrier at all, since r²SCAN's Fermi level stops near its own conduction edge, which lies up to 0.8 eV below HSE06's.", "There is no Hubbard U, and no spin unless the metal is a magnet, so electrons that pass to the oxide's cations are poorly described."], "caution": "Some of these results are doubtful; see the notes after them.", "work_of_adhesion_J_per_m2": 0.78, "work_to_part_J_per_m2": 0.78, "work_to_part_before_sides_relax_J_per_m2": 1.38, "work_to_part_by_PET_MAD_J_per_m2": 0.54, "given_back_as_sides_relax_J_per_m2": {"film": 0.04, "ceramic": 0.56}, "contact_angle_degrees": 126, "metal_surface_energy_J_per_m2": 1.85, "ceramic_surface_energy_mean_of_both_faces_J_per_m2": 0.78, "first_layer_above_highest_ceramic_atom_angstrom": 1.35, "first_layer_to_nearest_ceramic_atom": {"Cu–O": {"least_angstrom": 1.98, "mean_angstrom": 2.52, "film_atoms": 20, "film_atoms_near_the_least": 11, "near_means_within_angstrom": 0.35}, "Cu–W": {"least_angstrom": 3.3, "mean_angstrom": 3.7, "film_atoms": 20, "film_atoms_near_the_least": 10, "near_means_within_angstrom": 0.35}}, "in_the_top_angstrom_of_a_cell_of_the_bare_face": "2 O", "area_angstrom2": 110.9, "film_principal_strains": [0.0521, -0.0405], "angle_as_laid_between_film_shortest_in_plane_bond_and_face_shortest_repeat_degrees": 8.5, "k_mesh": [3, 3, 1], "electron_barrier_with_HSE06_edges_eV": -0.04, "ceramic_HSE06_gap_on_its_mesh_eV": 3.1, "barrier_range_over_the_middle_atoms_eV": 0.51, "barrier_definition": "The bulk's HSE06 conduction edge, lined up on the electrostatic potential at the slab's middle atoms, less the slab's r²SCAN+rVV10 Fermi level. The range is the span of those atoms' line-ups. That span is between single sites of a thin, relaxed slab, and isn't the mean's error. In 173 test designs the innermost atoms alone moved the mean by at most about 0.25 eV.", "bulk_HSE06_and_r2SCAN_edges_seconds_on_16_CPUs": 1172, "crystals": ["WO₃ is indexed in P21/c, with a = 7.277 Å, b = 7.432 Å, c = 10.402 Å, β = 132.9°, as DFT relaxed it. It started from the Crystallography Open Database's entry 2106382, which PET-MAD relaxed first."], "structure_relaxed_by_PET_MAD": {"cell_angstrom": [[-10.402, 0.0, 0.0], [-0.491, -10.657, 0.0], [0.0, 0.0, 34.266]], "elements": ["O", "O", "O", "O", "O", "O", "O", "O", "O", "O", "W", "W", "O", "O", "W", "W", "W", "W", "O", "O", "W", "W", "O", "O", "O", "O", "O", "O", "O", "O", "O", "O", "O", "O", "O", "O", "O", "O", "O", "O", "O", "O", "W", "W", "O", "O", "W", "W", "W", "W", "O", "O", "W", "W", "O", "O", "O", "O", "O", "O", "O", "O", "O", "O", "O", "O", "O", "O", "O", "O", "O", "O", "O", "O", "W", "W", "O", "O", "W", "W", "W", "W", "O", "O", "W", "W", "O", "O", "O", "O", "O", "O", "O", "O", "O", "O", "O", "O", "O", "O", "O", "O", "O", "O", "O", "O", "W", "W", "O", "O", "W", "W", "W", "W", "O", "O", "W", "W", "O", "O", "O", "O", "O", "O", "O", "O", "O", "O", "Cu", "Cu", "Cu", "Cu", "Cu", "Cu", "Cu", "Cu", "Cu", "Cu", "Cu", "Cu", "Cu", "Cu", "Cu", "Cu", "Cu", "Cu", "Cu", "Cu", "Cu", "Cu", "Cu", "Cu", "Cu", "Cu", "Cu", "Cu", "Cu", "Cu", "Cu", "Cu", "Cu", "Cu", "Cu", "Cu", "Cu", "Cu", "Cu", "Cu", "Cu", "Cu", "Cu", "Cu", "Cu", "Cu", "Cu", "Cu", "Cu", "Cu", "Cu", "Cu", "Cu", "Cu", "Cu", "Cu", "Cu", "Cu", "Cu", "Cu", "Cu", "Cu", "Cu", "Cu", "Cu", "Cu", "Cu", "Cu", "Cu", "Cu", "Cu", "Cu", "Cu", "Cu", "Cu", "Cu", "Cu", "Cu", "Cu", "Cu"], "positions_angstrom": [[-8.377, -10.39, 5.506], [-2.93, -5.062, 5.506], [-5.122, -7.87, 5.5], [-10.078, -2.541, 5.5], [-6.612, -3.973, 7.449], [-1.656, -9.302, 7.449], [-1.372, -1.205, 7.168], [-6.818, -6.534, 7.168], [-6.393, -1.299, 7.172], [-1.437, -6.628, 7.172], [-2.588, -0.074, 7.977], [-8.034, -5.403, 7.977], [-6.759, -9.204, 7.33], [-1.313, -3.875, 7.33], [-5.461, -2.696, 7.947], [-0.505, -8.024, 7.947], [-5.316, -7.783, 7.171], [-10.271, -2.454, 7.171], [-3.939, -1.248, 7.955], [-9.386, -6.576, 7.955], [-8.098, -10.426, 7.167], [-2.652, -5.098, 7.167], [-4.166, -9.262, 7.634], [-9.122, -3.933, 7.634], [-9.434, -9.123, 7.674], [-3.988, -3.794, 7.674], [-4.087, -6.492, 7.599], [-9.043, -1.163, 7.599], [-5.77, -2.612, 9.642], [-0.814, -7.94, 9.642], [-2.152, -0.018, 9.65], [-7.598, -5.347, 9.65], [-7.841, -10.633, 9.49], [-2.395, -5.304, 9.49], [-5.746, -7.77, 9.48], [-0.299, -2.441, 9.48], [-4.104, -1.154, 11.272], [-9.55, -6.483, 11.272], [-4.126, -9.114, 11.218], [-9.081, -3.785, 11.218], [-9.368, -9.124, 11.185], [-3.922, -3.795, 11.185], [-2.76, -0.066, 11.748], [-8.206, -5.394, 11.748], [-9.214, -1.071, 11.279], [-4.259, -6.399, 11.279], [-5.391, -2.744, 11.793], [-0.436, -8.072, 11.793], [-5.416, -7.758, 11.188], [-10.371, -2.43, 11.188], [-1.587, -9.434, 11.836], [-6.543, -4.106, 11.836], [-8.059, -10.465, 11.204], [-2.613, -5.136, 11.204], [-1.448, -1.425, 11.801], [-6.894, -6.754, 11.801], [-6.691, -1.37, 11.801], [-1.736, -6.699, 11.801], [-6.713, -9.351, 11.624], [-1.267, -4.022, 11.624], [-4.888, -2.607, 13.429], [-10.335, -7.936, 13.429], [-3.487, -10.547, 13.436], [-8.442, -5.219, 13.436], [-8.688, -10.547, 13.567], [-3.242, -5.219, 13.567], [-5.134, -7.936, 13.574], [-10.089, -2.607, 13.574], [-6.475, -4.062, 15.265], [-1.52, -9.396, 15.272], [-1.545, -1.403, 15.147], [-6.989, -6.735, 15.159], [-6.669, -1.483, 15.15], [-1.716, -6.804, 15.156], [-2.904, -10.466, 15.617], [-7.858, -5.135, 15.614], [-6.791, -9.463, 15.192], [-1.346, -4.143, 15.188], [-5.157, -2.471, 15.638], [-10.604, -7.799, 15.635], [-5.665, -8.074, 15.194], [-0.224, -2.75, 15.191], [-4.051, -1.087, 15.667], [-9.494, -6.418, 15.662], [-7.96, -0.103, 15.241], [-3.004, -5.43, 15.241], [-4.179, -9.136, 15.788], [-9.141, -3.809, 15.795], [-9.323, -9.139, 15.774], [-3.873, -3.805, 15.765], [-4.369, -6.498, 15.724], [-9.323, -1.173, 15.726], [-5.502, -2.507, 17.438], [-0.577, -7.822, 17.416], [-2.671, -10.628, 17.422], [-7.603, -5.307, 17.403], [-7.296, -0.136, 17.32], [-2.412, -5.444, 17.378], [-6.032, -7.917, 17.366], [-0.67, -2.576, 17.318], [-3.882, -1.144, 19.157], [-9.345, -6.458, 19.057], [-4.207, -9.115, 19.145], [-9.143, -3.754, 18.962], [-9.324, -9.219, 19.001], [-3.873, -3.896, 19.196], [-2.865, -10.424, 19.403], [-7.863, -5.087, 19.386], [-9.187, -1.216, 19.069], [-4.224, -6.561, 19.168], [-5.081, -2.453, 19.396], [-10.496, -7.788, 19.37], [-5.719, -8.024, 19.055], [-0.263, -2.695, 18.984], [-1.519, -9.244, 19.504], [-6.502, -3.928, 19.525], [-7.783, -0.094, 18.972], [-2.823, -5.432, 19.052], [-1.259, -1.306, 19.712], [-6.756, -6.635, 19.73], [-6.578, -1.277, 19.735], [-1.581, -6.61, 19.78], [-6.844, -9.347, 19.575], [-1.343, -4.023, 19.565], [-4.891, -2.57, 21.252], [-10.075, -8.013, 21.172], [-3.257, -10.45, 21.238], [-8.477, -5.046, 21.131], [-15.665, -16.116, 22.672], [-13.12, -16.063, 22.636], [-14.5, -14.003, 22.596], [-16.096, -11.772, 22.661], [-10.51, -16.037, 22.585], [-11.941, -13.96, 22.625], [-13.358, -11.87, 22.644], [-15.446, -20.293, 22.562], [-7.816, -16.114, 22.681], [-9.37, -13.916, 22.6], [-10.789, -11.844, 22.645], [-12.771, -20.338, 22.658], [-14.284, -18.173, 22.684], [-6.765, -13.942, 22.646], [-8.267, -11.778, 22.626], [-10.171, -20.362, 22.541], [-11.742, -18.143, 22.676], [-7.586, -20.333, 22.624], [-9.009, -18.237, 22.606], [-6.422, -18.22, 22.634], [-15.534, -17.551, 24.708], [-12.92, -17.556, 24.685], [-14.377, -15.409, 24.679], [-15.831, -13.289, 24.694], [-10.309, -17.544, 24.659], [-11.748, -15.446, 24.646], [-13.244, -13.288, 24.64], [-14.706, -11.16, 24.657], [-7.731, -17.561, 24.659], [-9.177, -15.418, 24.681], [-10.628, -13.3, 24.668], [-12.101, -11.161, 24.68], [-14.06, -19.685, 24.673], [-6.58, -15.417, 24.667], [-8.036, -13.294, 24.645], [-9.511, -11.134, 24.66], [-11.459, -19.687, 24.648], [-6.904, -11.155, 24.672], [-8.869, -19.676, 24.657], [-6.23, -19.704, 24.643], [-15.331, -19.029, 26.71], [-12.73, -19.029, 26.71], [-14.192, -16.898, 26.71], [-15.655, -14.766, 26.71], [-10.13, -19.029, 26.71], [-11.592, -16.898, 26.71], [-13.054, -14.766, 26.71], [-14.516, -12.635, 26.71], [-7.53, -19.029, 26.71], [-8.992, -16.898, 26.71], [-10.454, -14.766, 26.71], [-11.916, -12.635, 26.71], [-13.378, -10.504, 26.71], [-6.391, -16.898, 26.71], [-7.853, -14.766, 26.71], [-9.316, -12.635, 26.71], [-10.778, -10.504, 26.71], [-6.715, -12.635, 26.71], [-8.177, -10.504, 26.71], [-5.577, -10.504, 26.71], [-15.547, -16.187, 28.766], [-12.946, -16.187, 28.766], [-14.408, -14.056, 28.766], [-15.87, -11.924, 28.766], [-10.346, -16.187, 28.766], [-11.808, -14.056, 28.766], [-13.27, -11.924, 28.766], [-15.223, -20.45, 28.766], [-7.746, -16.187, 28.766], [-9.208, -14.056, 28.766], [-10.67, -11.924, 28.766], [-12.622, -20.45, 28.766], [-14.085, -18.319, 28.766], [-6.607, -14.056, 28.766], [-8.069, -11.924, 28.766], [-10.022, -20.45, 28.766], [-11.484, -18.319, 28.766], [-7.422, -20.45, 28.766], [-8.884, -18.319, 28.766], [-6.283, -18.319, 28.766]]}, "structure_relaxed_by_DFT": {"cell_angstrom": [[-10.402, 0.0, 0.0], [-0.491, -10.657, 0.0], [0.0, 0.0, 34.266]], "elements": ["O", "O", "O", "O", "O", "O", "O", "O", "O", "O", "W", "W", "O", "O", "W", "W", "W", "W", "O", "O", "W", "W", "O", "O", "O", "O", "O", "O", "O", "O", "O", "O", "O", "O", "O", "O", "O", "O", "O", "O", "O", "O", "W", "W", "O", "O", "W", "W", "W", "W", "O", "O", "W", "W", "O", "O", "O", "O", "O", "O", "O", "O", "O", "O", "O", "O", "O", "O", "O", "O", "O", "O", "O", "O", "W", "W", "O", "O", "W", "W", "W", "W", "O", "O", "W", "W", "O", "O", "O", "O", "O", "O", "O", "O", "O", "O", "O", "O", "O", "O", "O", "O", "O", "O", "O", "O", "W", "W", "O", "O", "W", "W", "W", "W", "O", "O", "W", "W", "O", "O", "O", "O", "O", "O", "O", "O", "O", "O", "Cu", "Cu", "Cu", "Cu", "Cu", "Cu", "Cu", "Cu", "Cu", "Cu", "Cu", "Cu", "Cu", "Cu", "Cu", "Cu", "Cu", "Cu", "Cu", "Cu", "Cu", "Cu", "Cu", "Cu", "Cu", "Cu", "Cu", "Cu", "Cu", "Cu", "Cu", "Cu", "Cu", "Cu", "Cu", "Cu", "Cu", "Cu", "Cu", "Cu", "Cu", "Cu", "Cu", "Cu", "Cu", "Cu", "Cu", "Cu", "Cu", "Cu", "Cu", "Cu", "Cu", "Cu", "Cu", "Cu", "Cu", "Cu", "Cu", "Cu", "Cu", "Cu", "Cu", "Cu", "Cu", "Cu", "Cu", "Cu", "Cu", "Cu", "Cu", "Cu", "Cu", "Cu", "Cu", "Cu", "Cu", "Cu", "Cu", "Cu"], "positions_angstrom": [[-8.377, -10.39, 5.506], [-2.93, -5.062, 5.506], [-5.122, -7.87, 5.5], [-10.078, -2.541, 5.5], [-6.612, -3.973, 7.449], [-1.656, -9.302, 7.449], [-1.372, -1.205, 7.168], [-6.818, -6.534, 7.168], [-6.393, -1.299, 7.172], [-1.437, -6.628, 7.172], [-2.588, -0.074, 7.977], [-8.034, -5.403, 7.977], [-6.759, -9.204, 7.33], [-1.313, -3.875, 7.33], [-5.461, -2.696, 7.947], [-0.505, -8.024, 7.947], [-5.316, -7.783, 7.171], [-10.271, -2.454, 7.171], [-3.939, -1.248, 7.955], [-9.386, -6.576, 7.955], [-8.098, -10.426, 7.167], [-2.652, -5.098, 7.167], [-4.166, -9.262, 7.634], [-9.122, -3.933, 7.634], [-9.434, -9.123, 7.674], [-3.988, -3.794, 7.674], [-4.087, -6.492, 7.599], [-9.043, -1.163, 7.599], [-5.77, -2.612, 9.642], [-0.814, -7.94, 9.642], [-2.152, -0.018, 9.65], [-7.598, -5.347, 9.65], [-7.841, -10.633, 9.49], [-2.395, -5.304, 9.49], [-5.746, -7.77, 9.48], [-0.299, -2.441, 9.48], [-4.104, -1.154, 11.272], [-9.55, -6.483, 11.272], [-4.126, -9.114, 11.218], [-9.081, -3.785, 11.218], [-9.368, -9.124, 11.185], [-3.922, -3.795, 11.185], [-2.76, -0.066, 11.748], [-8.206, -5.394, 11.748], [-9.214, -1.071, 11.279], [-4.259, -6.399, 11.279], [-5.391, -2.744, 11.793], [-0.436, -8.072, 11.793], [-5.416, -7.758, 11.188], [-10.371, -2.43, 11.188], [-1.587, -9.434, 11.836], [-6.543, -4.106, 11.836], [-8.059, -10.465, 11.204], [-2.613, -5.136, 11.204], [-1.448, -1.425, 11.801], [-6.894, -6.754, 11.801], [-6.691, -1.37, 11.801], [-1.736, -6.699, 11.801], [-6.713, -9.351, 11.624], [-1.267, -4.022, 11.624], [-4.888, -2.607, 13.429], [-10.335, -7.936, 13.429], [-3.487, -10.547, 13.436], [-8.442, -5.219, 13.436], [-8.688, -10.547, 13.567], [-3.242, -5.219, 13.567], [-5.134, -7.936, 13.574], [-10.089, -2.607, 13.574], [-6.471, -4.053, 15.259], [-1.518, -9.39, 15.262], [-1.528, -1.391, 15.128], [-6.969, -6.72, 15.136], [-6.667, -1.468, 15.13], [-1.712, -6.788, 15.127], [-2.882, -10.476, 15.656], [-7.835, -5.145, 15.656], [-6.791, -9.45, 15.193], [-1.345, -4.128, 15.193], [-5.183, -2.456, 15.689], [-10.628, -7.783, 15.679], [-5.64, -8.069, 15.207], [-0.198, -2.743, 15.206], [-4.05, -1.081, 15.684], [-9.488, -6.413, 15.685], [-7.955, -0.077, 15.248], [-2.997, -5.404, 15.248], [-4.161, -9.129, 15.788], [-9.121, -3.802, 15.796], [-9.34, -9.128, 15.776], [-3.89, -3.792, 15.768], [-4.362, -6.489, 15.712], [-9.318, -1.164, 15.711], [-5.56, -2.499, 17.448], [-0.645, -7.814, 17.416], [-2.644, -10.646, 17.426], [-7.561, -5.324, 17.41], [-7.31, -0.132, 17.308], [-2.412, -5.435, 17.353], [-5.992, -7.867, 17.348], [-0.611, -2.52, 17.307], [-3.902, -1.132, 19.178], [-9.368, -6.452, 19.02], [-4.193, -9.11, 19.102], [-9.128, -3.762, 18.927], [-9.326, -9.196, 18.976], [-3.877, -3.875, 19.168], [-2.891, -10.444, 19.449], [-7.896, -5.115, 19.43], [-9.178, -1.192, 19.113], [-4.221, -6.528, 19.171], [-5.113, -2.463, 19.451], [-10.522, -7.798, 19.417], [-5.672, -7.978, 19.039], [-0.211, -2.648, 18.98], [-1.511, -9.25, 19.536], [-6.511, -3.947, 19.574], [-7.752, -0.047, 18.976], [-2.792, -5.385, 19.038], [-1.284, -1.319, 19.73], [-6.79, -6.657, 19.755], [-6.59, -1.276, 19.757], [-1.589, -6.596, 19.798], [-6.813, -9.343, 19.516], [-1.321, -4.006, 19.506], [-4.889, -2.582, 21.266], [-10.049, -7.96, 21.175], [-3.274, -10.417, 21.249], [-8.533, -5.073, 21.14], [-15.664, -16.119, 22.634], [-13.115, -16.067, 22.616], [-14.489, -14.012, 22.604], [-16.095, -11.762, 22.66], [-10.529, -16.035, 22.579], [-11.942, -13.957, 22.602], [-13.362, -11.882, 22.637], [-15.464, -20.28, 22.574], [-7.806, -16.109, 22.662], [-9.369, -13.91, 22.588], [-10.79, -11.85, 22.603], [-12.757, -20.354, 22.647], [-14.284, -18.174, 22.642], [-6.774, -13.937, 22.639], [-8.258, -11.785, 22.599], [-10.169, -20.382, 22.57], [-11.757, -18.152, 22.673], [-7.591, -20.334, 22.595], [-8.998, -18.245, 22.59], [-6.432, -18.217, 22.614], [-15.528, -17.559, 24.673], [-12.927, -17.556, 24.664], [-14.376, -15.42, 24.654], [-15.82, -13.291, 24.661], [-10.303, -17.549, 24.628], [-11.751, -15.446, 24.626], [-13.234, -13.294, 24.63], [-14.694, -11.16, 24.631], [-7.729, -17.564, 24.635], [-9.173, -15.422, 24.644], [-10.626, -13.306, 24.644], [-12.088, -11.168, 24.651], [-14.056, -19.688, 24.64], [-6.567, -15.421, 24.642], [-8.031, -13.296, 24.623], [-9.507, -11.148, 24.641], [-11.452, -19.691, 24.632], [-6.906, -11.16, 24.65], [-8.862, -19.683, 24.636], [-6.241, -19.7, 24.633], [-15.326, -19.026, 26.675], [-12.726, -19.026, 26.675], [-14.188, -16.894, 26.675], [-15.65, -14.763, 26.675], [-10.125, -19.026, 26.675], [-11.588, -16.894, 26.675], [-13.05, -14.763, 26.675], [-14.512, -12.631, 26.675], [-7.525, -19.026, 26.675], [-8.987, -16.894, 26.675], [-10.449, -14.763, 26.675], [-11.911, -12.631, 26.675], [-13.373, -10.5, 26.675], [-6.387, -16.894, 26.675], [-7.849, -14.763, 26.675], [-9.311, -12.631, 26.675], [-10.773, -10.5, 26.675], [-6.71, -12.631, 26.675], [-8.173, -10.5, 26.675], [-5.572, -10.5, 26.675], [-15.542, -16.184, 28.731], [-12.942, -16.184, 28.731], [-14.404, -14.052, 28.731], [-15.866, -11.921, 28.731], [-10.341, -16.184, 28.731], [-11.803, -14.052, 28.731], [-13.265, -11.921, 28.731], [-15.218, -20.446, 28.731], [-7.741, -16.184, 28.731], [-9.203, -14.052, 28.731], [-10.665, -11.921, 28.731], [-12.618, -20.446, 28.731], [-14.08, -18.315, 28.731], [-6.603, -14.052, 28.731], [-8.065, -11.921, 28.731], [-10.018, -20.446, 28.731], [-11.48, -18.315, 28.731], [-7.417, -20.446, 28.731], [-8.879, -18.315, 28.731], [-6.279, -18.315, 28.731]]}, "notes_on_the_results": {"known_limit": "The size of a negative barrier is unsure. Such a value says only that this method finds no barrier, with r²SCAN+rVV10's Fermi level above even HSE06's bulk conduction edge. Electrons can then enter the ceramic and bend its bands over 1 to 3 nm, so the value depends on the depth at which it's read, which here is the middle of a thin slab. On TiO₂ and titanates, and less so on NaTaO₃ and WO₃, a negative value may come more from the line-up than from bending, as it depends on which atoms place the edge. Which atoms place the edge correctly wasn't established."}, "run_times": ["search of a film's placings with PET-MAD (208 atoms): 278 s on 16 vCPUs (Intel Xeon).", "r²SCAN+rVV10 relaxation of a slab (208 atoms): 1,495 s on 60 vCPUs (Intel Xeon).", "r²SCAN+rVV10 relaxation of a slab, 4 runs (80 to 128 atoms): 107 to 1,132 s each on 16 vCPUs (AMD EPYC, Intel Xeon).", "r²SCAN+rVV10 levels of a slab (208 atoms): 193 s on 60 vCPUs (AMD EPYC)."]}